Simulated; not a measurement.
{"formula": "CuHg2GaS4", "space_group": "I-4", "property": "point defect", "of": {"defect": "Ga on Cu's site"}, "method": {"name": "HSE06 supercell at one k-point, with the atoms held where r²SCAN left them after a search in PBEsol, and corrected for its size", "program": "VASP 6.6.1, with our DFT code for the band gap and the permittivities, and pydefect 0.10.1 for the correction", "known_error": "This sort of defect wasn't checked systematically, but donors' levels deeper than 0.1 eV were 0.3 eV from measured ones on average, and anion vacancies' 0.5 eV."}, "notes": ["A shallow level's depth isn't the hybrid's own, since the model takes its mass and permittivity from the study in r²SCAN.", "The remaining notes are on the crystal's structure and ground state.", "r²SCAN puts Cu's and Ag's filled d levels too high, so such a compound's gap is typically 0.6 to 1.1 eV too narrow, and can close."], "caution": "Some of these results are doubtful; see the notes after them.", "values": {"host_band_gap_eV": 0.98, "stable_charges": [2, 1, 0], "further_charges_may_be_stable": true, "transition_levels": [{"charges": "+2/+1", "above_valence_band_eV": 0.96, "below_conduction_band_eV": 0.02, "kind": "shallow donor"}, {"charges": "+1/0", "above_valence_band_eV": 0.98, "below_conduction_band_eV": 0.0, "kind": "shallow donor"}]}, "structure": {"cell": {"a": 5.661, "c": 10.972}, "sites": [["Cu", "2a", 0, 0, 0], ["Hg", "2b", 0, 0, 0.5], ["Hg", "2c", 0, 0.5, 0.25], ["Ga", "2d", 0, 0.5, 0.75], ["S", "8g", 0.2075, 0.2506, 0.8758]], "relaxed_in": "r²SCAN", "starting_structure": "a calculated one from the Alexandria database"}, "ground_state": {"method": "r²SCAN", "program": "our DFT code", "energy_above_hull_meV_per_atom": 17, "magnetic_order": "none"}, "notes_on_the_results": {"notes": ["Charges from +2 to 0 were calculated, in a supercell of 48 atoms whose images lie 10.5 Å apart. There, at one mean-value k-point, away from Γ, VASP relaxed seven defect structures with PBEsol, and then, with r²SCAN, the best at each charge that the defect held. A relaxation stops, often at its first step in the second functional, once it is predicted to gain under 4 meV more in the first or 8 meV in the second, and that gain is counted. One that runs out of steps may have up to 50 meV left. The size correction (after Kumagai and Oba) uses a static permittivity of 16 to 21 by axis, from our DFT code's perturbation theory with r²SCAN. That functional gives this crystal a direct gap of only 0.18 eV, so the permittivity is a rough one, from a coarse k-mesh that avoids the points of high symmetry.", "VASP then ran HSE06 on two of the defect's structures and on the perfect cell, with the atoms held. Those are the states that were stable in r²SCAN or might become so, and the hybrid hasn't tested any other charge. The valence-band top is the perfect cell's highest level, moved by r²SCAN's step from its k-point to the true top, and the gap of 1.0 eV is HSE06's by our DFT code. These values leave out spin–orbit coupling, which narrows the ground state's gap by 0.04 eV.", "As the Fermi level rises through the gap, the defect's charge goes from +2 to +1, then 0. (+2/+1) is shallow: no deeper state of its electron was found, and a hydrogen-like model with a calculated band mass of 0.088 free-electron masses binds it by roughly 0.016 eV. (+1/0) is shallow: no deeper state of its electron was found, and a hydrogen-like model with a calculated band mass of 0.088 free-electron masses binds it by under 0.01 eV. No negative state was found to be stable in the gap.", "Counting from the valence-band top, the study from r²SCAN's energies, in the same gap, has (+2/+1) shallow, about 0.016 eV from the conduction-band bottom by a hydrogen-like model; (+1/0) shallow, under 0.01 eV from the conduction-band bottom by a hydrogen-like model.", "At a charge of +2, it has 4 S at 2.29 Å, where Cu had 4 S at 2.29 Å.", "In HSE06 some of the charge is in a band at a charge of +1, so that state is left out.", "No run was made at a negative charge, since the search stops where PBEsol shows no level of the defect's own for more electrons, so such a state isn't ruled out.", "These further numbers aren't settled. A state at a charge of +1 isn't counted, since some of the charge is in a band. If it is counted, then by HSE06's own states, at +2 and +1, (+2/+1) lies 0.72 eV inside the conduction band. The energy of so spread an electron depends on the cell. At its one k-point, the perfect crystal's lowest empty level lies 1.14 eV above the conduction-band bottom, and the electron gains up to 0.12 eV by exchange with itself.", "With so narrow a gap in r²SCAN the bands are far from parabolic, so the band mass is rough, and so is a shallow level's depth. Only the nearest neighbours are listed, so longer bonds may be left out."]}, "run_times": {"this_property": ["Our DFT code, r²SCAN single point (8 atoms, 4×4×4 k-mesh): 7 s on 4 vCPUs (AMD EPYC).", "Our DFT code, HSE06 single point, 2 runs (8 atoms, 5×5×5 k-mesh): 52 to 75 s each on 16 vCPUs (AMD EPYC).", "Our DFT code, HSE06 single point with band energies (8 atoms, 5×5×5 k-mesh, bands at 3 k-points): 89 s on 16 vCPUs (AMD EPYC).", "Our DFT code, r²SCAN single point with band energies (8 atoms, 5×5×5 k-mesh, bands at 4 k-points): 8 s on 4 vCPUs (AMD EPYC).", "Our DFT code, r²SCAN DFPT permittivity and Born charges with their ground state (8 atoms, 4×4×4 k-mesh): 1.9 min on 16 vCPUs (AMD EPYC).", "Our DFT code, r²SCAN DFPT Γ-point phonons with their ground state (8 atoms, 4×4×4 k-mesh): 7.2 min on 16 vCPUs (AMD EPYC).", "pydefect, finite-size charge corrections, 6 runs: 2 to 4 s each on 4 vCPUs (Intel Xeon), summing to 17 s.", "Its runs, timed or not, include those on the perfect crystal, and the semilocal search for the defect's structures."]}}